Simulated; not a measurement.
{"formula": "BaSbO(BO3)", "space_group": "Pnma", "property": "Seebeck coefficient against doping and temperature", "of": {"carriers": "electrons"}, "method": {"name": "Boltzmann equation at a constant relaxation time, on HSE06's bands with spin–orbit coupling, as our own script fitted them to its levels and r²SCAN's", "program": "The DFT code and BoltzTraP2 26.3.1", "known_error": "In our only tests with gaps over 1 eV in r²SCAN, on three oxides and TiCoSb, whose gaps reach 2.2 eV, it fell short of all 14 measured coefficients, typically by a third. Our checks add no k-points between the lines that a note describes, so a value can occasionally be off by several times what they show, above all where many bands cross near an edge, as in a supercell."}, "notes": ["Each mass is that of one parabolic band with as many electrons and the same conductivity or Seebeck coefficient.", "The values without an axis are for grains of all orientations side by side.", "While one sign of carrier conducts, the coefficient depends on how the relaxation time changes with energy, and not on its length. The second set of values has scattering in proportion to the density of states, which in doped crystals missed measurements by more, nearly always falling short, and sometimes had the wrong sign.", "Doping only moves the Fermi level in the static crystal's bands, which is crude at 10²¹ per cm³. Phonon drag and polarons are left out, and whether the crystal can be so doped or so heated isn't calculated.", "The remaining notes are on the crystal's structure and ground state.", "The gap in r²SCAN is typically 20 to 30% too narrow, by our tests."], "caution": "Some of these results are doubtful; see the notes after them.", "values": {"net_doping_per_cm3": [1e+18, 1e+19, 1e+20, 1e+21], "seebeck_coefficient_microvolt_per_K": {"300 K": [-546, -349, -169, -79], "600 K": [-666, -469, -279, -126], "900 K": [-730, -532, -337, -158]}, "seebeck_coefficient_with_scattering_by_density_of_states_microvolt_per_K": {"300 K": [-488, -292, -113, -12], "600 K": [-581, -383, -191, -52], "900 K": [-646, -448, -254, -93]}, "seebeck_coefficient_by_axis_microvolt_per_K": {"a": {"300 K": [-522, -326, -148, -81], "600 K": [-651, -454, -267, -127], "900 K": [-728, -530, -336, -166]}, "b": {"300 K": [-554, -358, -180, -98], "600 K": [-690, -493, -303, -143], "900 K": [-752, -554, -358, -172]}, "c": {"300 K": [-548, -351, -168, -55], "600 K": [-649, -451, -258, -101], "900 K": [-706, -508, -312, -133]}}, "conductivity_over_relaxation_time_1e18_per_ohm_m_s": {"300 K": [0.03, 0.3, 2.9, 23], "600 K": [0.025, 0.25, 2.5, 21], "900 K": [0.021, 0.21, 2.1, 18]}, "conductivity_over_relaxation_time_by_axis_1e18_per_ohm_m_s": {"a": {"300 K": [0.016, 0.16, 1.4, 9.6], "600 K": [0.012, 0.12, 1.1, 8.7], "900 K": [0.0095, 0.095, 0.93, 8.0]}, "b": {"300 K": [0.033, 0.33, 3.2, 33], "600 K": [0.032, 0.32, 3.2, 31], "900 K": [0.03, 0.3, 3.0, 29]}, "c": {"300 K": [0.041, 0.4, 3.9, 26], "600 K": [0.032, 0.32, 3.1, 22], "900 K": [0.025, 0.25, 2.4, 19]}}, "fermi_level_above_the_conduction_band_bottom_eV": {"300 K": [-0.1, -0.04, 0.04, 0.18], "600 K": [-0.26, -0.14, -0.02, 0.15], "900 K": [-0.46, -0.28, -0.1, 0.12]}, "conductivity_mass_in_electron_masses": {"300 K": [0.94, 0.94, 0.99, 1.2], "600 K": [1.1, 1.1, 1.1, 1.4], "900 K": [1.3, 1.3, 1.3, 1.5]}, "seebeck_mass_in_electron_masses": {"300 K": [1.5, 1.5, 1.6, 2.7], "600 K": [1.9, 1.9, 2.0, 2.4], "900 K": [2.1, 2.1, 2.1, 2.2]}, "highest_power_factor_over_relaxation_time_1e10_W_per_m_K2_s": {"300 K": 14, "600 K": 33, "900 K": 46}, "doping_at_that_power_factor_per_cm3": {"300 K": 1e+21, "600 K": 9e+20, "900 K": 9e+20}, "seebeck_coefficient_at_that_power_factor_microvolt_per_K": {"300 K": -79, "600 K": -135, "900 K": -166}, "with_a_coefficient_of_at_least_100_microvolt_per_K": {"highest_power_factor_over_relaxation_time_1e10_W_per_m_K2_s": {"300 K": 11}, "doping_at_that_power_factor_per_cm3": {"300 K": 4e+20}, "seebeck_coefficient_at_that_power_factor_microvolt_per_K": {"300 K": -101}}, "gap_of_these_bands_eV": 4.82}, "structure": {"cell": {"a": 8.662, "b": 5.076, "c": 9.824}, "sites": [["Ba", "4c", 0.0063, 0.25, 0.1883], ["Sb", "4c", 0.1964, 0.25, 0.5523], ["B", "4c", 0.298, 0.25, 0.9511], ["O", "4c", 0.3036, 0.25, 0.0908], ["O", "4c", 0.4132, 0.25, 0.5802], ["O", "8d", 0.2061, 0.5101, 0.3856]], "relaxed_in": "r²SCAN", "starting_structure": "a guess, made by putting other elements into another crystal's structure, and relaxing or resizing it with learned potentials"}, "ground_state": {"method": "r²SCAN", "program": "dft", "energy_above_hull_meV_per_atom": 0, "magnetic_order": "none"}, "notes_on_the_results": {"notes": ["The bands are r²SCAN's, corrected by a fit to HSE06's own levels at 36 k-points. Near the edges the fit misses a point that is left out of it by about 4 meV, on average.", "The bands have a gap of 4.82 eV, against a gap of 4.06 eV in r²SCAN with spin–orbit coupling.", "Within 0.3 eV of their bottom, the conduction bands have minima at a point near k = (0.31, 0, 0) (2 valleys) and at the zone-boundary point k = (0, 0.5, 0.5) (one valley, shared by 2 bands, 0.14 eV higher). Here k is in the reciprocal axes of the conventional cell. Valleys with a barrier of under 15 meV between them count as one. Where two bands cross, the interpolation can make the crossing look like a valley.", "The sums count the calculated bands' states within 1.2 eV of the band edges, with BoltzTraP2's limit on the Fermi function's argument (fd._FD_XMAX) set to 60. For the second set, our script finds the mean squared velocity at each energy in bins of 0.005 meV, on up to eight randomly shifted k-meshes.", "BoltzTraP2 interpolated the bands from 526 k-points that symmetry leaves distinct, and misses further points near the edges by about 1 meV. The crystal's lattice planes lie up to 9.8 Å apart, so each k-point near a band edge was put on a line of 12 across the zone, at right angles to those planes. As a check, the sums were repeated with lines of half as many, and with a Fourier series that is smoother from one line to the next, each time with other random shifts. That changes the given tables of Seebeck coefficients and conductivities by 4% or less, with a coefficient's size taken as at least 86 μV/K and at most 500.", "The highest power factor is sought among the dopings of 10¹⁷ to 10²¹ per cm³ that give the coefficient the carriers' own sign, and leave the Fermi level within 0.5 eV of the gap. At 300 K it is still rising at one of those limits. At 300 K its coefficient is under 100 μV/K in size, so the carriers' own conduction of heat would leave a poor thermoelectric."]}, "run_times": {"this_property": ["r²SCAN+SOC single point with band energies, 7 runs (28 atoms, 24 k-points): from 30 s (bands at 6 k-points) to 2.3 min (bands at 55 k-points) on 16 vCPUs (Intel Xeon), summing to 8.8 min.", "Gaussian-process model of a hybrid's correction to the bands, 3 runs: 2 to 3 s each on 4 vCPUs (AMD EPYC), summing to 7 s.", "HSE06+SOC single point with band energies, 3 runs (28 atoms, 8 k-points, light settings): from 2.4 min to 4.7 min (both of those: bands at 9 k-points) on 32 vCPUs (Intel Xeon), summing to 11 min.", "r²SCAN+SOC single point with band energies, 4 runs (28 atoms, 24 k-points, bands at 70 k-points): 69 to 98 s each on 16 vCPUs (Intel Xeon), summing to 5.3 min.", "BoltzTraP2, band interpolation and Boltzmann transport, 3 runs (28 atoms, 13 bands): from 16 s (400 irreducible k-points) to 20 s (526 irreducible k-points) on 4 vCPUs (AMD EPYC), summing to 54 s.", "BoltzTraP2, band interpolation and search for valleys (28 atoms, 13 bands, 252 irreducible k-points): 5 s on 4 vCPUs (AMD EPYC).", "Together these used 9.5 vCPU-hours."]}}